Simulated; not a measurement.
{"material": "amorphous SiO₂/largely crystalline HfO₂ with an oxide layer of Sc, at 3.6×10¹⁴ cations/cm²", "family": "thinner and thicker dipole layers between amorphous silica and largely crystalline hafnia", "design": {"dopant": "Sc", "codopant": null, "share": 50, "cations": 4}, "added_cations_1e14_per_cm2": {"Sc": 3.63}, "method": "Learned potentials made this structure. NEP89 quenched the two films, and PET-MAD relaxed them, and then, with every mass set to 25 u, melted the middle of the stack at 5000 K, held it at 3200 K for 4.5 ps, cooled it to 1400 K in 9 ps and then to 100 K, and relaxed it. r²SCAN at 500 eV (PAW, Γ point, dipole correction) then relaxed it for up to 12 steps, towards 0.12 eV/Å. Atoms tagged 0 stayed where the potentials put them, and those tagged 2 moved as one body. The undoped stacks' and crystalline oxides' values were calculated beforehand in the DFT code, with the same PAW files. A threshold shift is the vacuum step of a blank, which is the same stack with a layer of HfO₂, less this stack's. The blank's layer has as many cations as this one. What HSE06 adds to the blank is taken from a blank with eight. No cell was tested for whether bonds still join the silica to the hafnia.", "check_against_measurements": "At this dose the method failed its check. With La, Al and Y, mean shifts from the blank were 0.165 V off, where predicting no shift gives 0.166, though the three came out in the measured order. From the stack with no layer, which wasn't the check's zero, they were 0.05 V off. The measured values were interpolated or scaled from other doses, and the other elements and quantities are unchecked at this one. Measured with Sc alone, in other stacks: −0.05 V for a whole film of its oxide, with fixed charge taken out (Adachi et al., ECS Transactions 11(4), 157, 2007).", "limits": "There is no silicon channel, gate metal or fixed charge, and the layer was put at the interface by hand. The potentials have no explicit long-range electrostatics. PET-MAD's energies favour large dipoles more than r²SCAN's do, so it probably exaggerates differences between layers. The slab's free faces can set its gap. The melt's height is fixed by an assumed volume for each oxide, which the added thickness mostly repeats.", "note": "This is one small glass. Its step scatters from glass to glass by 0.6 to 1.2 V, depending on the layer, so only the mean of many is a prediction. A state's shares are as the DFT code divides it among the atoms, and another division would give other shares.", "zero_of_the_shifts": "The blank only adds HfO₂ to HfO₂, which should shift nothing, yet its vacuum step lies 0.21 ± 0.05 V from that of the stack with no layer, for an unknown cause. So the zero of these shifts is unsure by about that much, and those from the blank were mostly more negative than the measured ones. This layer's mean shift is negative from the blank and positive from the stack with no layer, so the calculation doesn't show which way it moves a threshold.", "threshold_shift_of_all_cells_V": {"mean": -0.007, "standard_error": 0.067, "cells": 128, "mean_from_the_stack_with_no_layer": 0.206}, "r2SCAN": {"vacuum_step_hafnia_less_silica_eV": -0.888, "slab_gap_eV": 4.012, "highest_filled_state_shares": {"O": 0.95, "Si": 0.0, "Hf": 0.05, "Sc": 0.0}, "lowest_empty_state_shares": {"O": 0.35, "Si": 0.02, "Hf": 0.15, "Sc": 0.48}, "threshold_shift_V": -0.099, "largest_force_left_eV_per_angstrom": 0.073, "dopants": {"Sc": {"effective_coordination_number": 4.01, "oxygen_bond_angstrom": 2.044, "share_of_its_oxygens_on_Si": 0.47, "share_of_its_oxygens_on_Hf": 0.71}}, "Si_O_Si_bridges": 41, "oxygens_on_one_Si": 14, "O_O_bonds": 0}, "structure_from_the_learned_potentials": {"cell_angstrom": [10.5, 10.5, 28.0], "elements": "O O O O O O Si O O O O Si O Si O O O O O O Si Si O O O Si O O Si Si O O Si O O O Si Si O O O Si O Si O Si O O O O O Si Si Si O O Si Si O Si O Si O Si O O O Si O O O Si O O O Hf O O O Hf Hf Hf O O O Hf Hf O O O O O O O O O O O Hf O O Hf O Hf O Hf O O Hf Hf O O Hf O O Hf Hf Hf O O O O O Hf Hf Hf O O O O O O Hf O O O Hf Hf O O Hf Hf O O Sc Sc O O O O Sc O O Sc", "tags": "1000110101101101010001000110101111010011010010111001100011011011001000101211222212112122121222211111122121122121211221122221211112122112111222121111111111", "positions_angstrom": [[3.184, 3.851, 14.742], [0.661, 9.747, 8.369], [6.392, 0.08, 6.104], [7.056, 6.276, 7.994], [0.282, 9.492, 12.819], [6.707, 4.342, 10.061], [3.548, 4.322, 8.616], [1.982, 10.129, 14.858], [1.014, 5.761, 5.746], [1.934, 8.248, 9.655], [5.232, 9.314, 10.768], [2.032, 4.522, 6.045], [1.069, 0.25, 10.757], [6.705, 9.163, 10.105], [0.21, 8.219, 6.251], [8.79, 1.934, 9.597], [8.786, 9.761, 7.094], [3.742, 5.35, 9.828], [6.623, 9.384, 8.518], [3.448, 2.837, 9.263], [7.683, 5.137, 8.925], [4.567, 8.543, 12.032], [4.848, 4.446, 7.646], [6.923, 8.059, 6.169], [3.56, 4.6, 5.393], [0.705, 7.123, 9.562], [5.82, 3.778, 12.799], [0.083, 6.417, 8.158], [1.716, 9.873, 9.555], [8.781, 2.547, 8.118], [1.379, 6.014, 10.558], [2.994, 5.052, 12.428], [3.527, 10.224, 14.318], [5.84, 1.389, 16.35], [0.452, 0.403, 5.991], [3.913, 1.313, 14.265], [10.4, 6.648, 6.547], [6.131, 1.59, 6.671], [8.848, 6.827, 12.473], [9.914, 7.756, 14.728], [1.228, 3.154, 5.596], [2.979, 5.35, 14.026], [7.602, 1.926, 7.231], [0.953, 1.858, 6.557], [9.978, 7.882, 10.324], [5.069, 4.354, 6.04], [8.76, 5.726, 9.994], [3.631, 7.33, 11.545], [0.522, 3.394, 15.129], [2.431, 1.623, 7.166], [10.278, 2.245, 7.611], [0.346, 0.456, 12.199], [8.19, 1.214, 10.9], [3.51, 1.493, 8.359], [5.62, 2.829, 5.72], [5.017, 1.381, 7.825], [8.942, 6.675, 14.068], [6.893, 3.63, 11.583], [8.871, 6.285, 6.061], [2.93, 5.948, 11.084], [9.355, 1.208, 12.065], [7.275, 6.494, 6.402], [8.403, 3.892, 12.153], [8.7, 7.054, 10.889], [2.263, 4.556, 7.657], [8.531, 4.134, 7.986], [7.812, 10.183, 10.67], [10.399, 9.663, 6.923], [6.222, 5.468, 5.647], [3.064, 0.186, 9.168], [7.274, 7.723, 10.546], [7.186, 9.444, 6.983], [4.099, 6.259, 14.774], [4.072, 10.233, 22.594], [0.995, 1.622, 13.161], [9.402, 7.606, 18.335], [9.309, 2.586, 20.593], [7.569, 7.793, 22.549], [7.575, 10.236, 22.597], [5.82, 3.834, 22.177], [4.234, 5.513, 16.782], [7.571, 1.176, 21.072], [7.528, 7.038, 18.875], [9.449, 6.14, 16.897], [4.07, 2.54, 22.544], [0.571, 5.176, 16.194], [4.075, 6.42, 21.071], [9.322, 0.056, 20.783], [9.412, 5.15, 14.541], [4.069, 4.983, 22.603], [0.641, 3.797, 17.796], [2.315, 2.58, 20.592], [0.575, 4.98, 22.607], [9.317, 7.834, 20.591], [5.824, 0.057, 20.78], [1.542, 6.072, 14.385], [9.4, 1.401, 16.739], [7.471, 6.629, 14.788], [2.306, 2.68, 18.449], [9.006, 9.466, 17.712], [8.132, 3.982, 17.685], [5.824, 9.085, 22.169], [5.818, 2.584, 20.589], [2.285, 7.591, 18.446], [7.57, 4.985, 22.607], [9.299, 2.632, 18.444], [5.713, 8.172, 13.076], [0.565, 2.538, 22.547], [9.319, 3.835, 22.182], [5.687, 7.968, 18.543], [5.823, 5.304, 20.787], [3.858, 1.307, 18.907], [7.572, 6.423, 21.077], [4.158, 6.517, 18.822], [6.105, 9.834, 17.976], [2.326, 9.082, 22.17], [0.576, 6.417, 21.074], [7.59, 0.371, 16.964], [2.279, 1.396, 16.759], [2.331, 7.829, 20.585], [7.564, 2.542, 22.55], [4.079, 7.791, 22.542], [9.323, 5.308, 20.795], [2.025, 2.123, 14.824], [4.072, 1.171, 21.069], [7.724, 4.798, 15.983], [4.452, 9.49, 15.428], [7.818, 1.331, 18.854], [0.556, 1.323, 18.925], [0.58, 7.788, 22.541], [5.681, 7.049, 16.759], [2.323, 5.302, 20.784], [9.323, 9.087, 22.175], [3.501, 9.496, 12.864], [0.556, 6.632, 19.044], [0.573, 10.229, 22.6], [6.051, 8.131, 15.013], [4.408, 0.299, 17.32], [3.592, 3.916, 17.74], [2.32, 0.054, 20.781], [0.571, 1.17, 21.074], [2.321, 3.834, 22.177], [3.754, 8.993, 18.134], [5.824, 7.833, 20.585], [5.596, 2.885, 14.598], [0.305, 0.063, 17.375], [7.743, 3.116, 14.837], [0.926, 8.717, 17.566], [6.855, 1.99, 11.326], [2.248, 6.194, 16.924], [9.369, 3.192, 13.654], [5.756, 4.402, 15.943], [7.288, 9.528, 15.454], [1.109, 8.358, 14.106]]}, "structure_after_r2SCAN": {"cell_angstrom": [10.5, 10.5, 28.0], "elements": "O O O O O O Si O O O O Si O Si O O O O O O Si Si O O O Si O O Si Si O O Si O O O Si Si O O O Si O Si O Si O O O O O Si Si Si O O Si Si O Si O Si O Si O O O Si O O O Si O O O Hf O O O Hf Hf Hf O O O Hf Hf O O O O O O O O O O O Hf O O Hf O Hf O Hf O O Hf Hf O O Hf O O Hf Hf Hf O O O O O Hf Hf Hf O O O O O O Hf O O O Hf Hf O O Hf Hf O O Sc Sc O O O O Sc O O Sc", "tags": "1000110101101101010001000110101111010011010010111001100011011011001000101211222212112122121222211111122121122121211221122221211112122112111222121111111111", "positions_angstrom": [[3.113, 4.006, 14.761], [0.661, 9.747, 8.369], [6.392, 0.08, 6.104], [7.056, 6.276, 7.994], [0.207, 9.519, 12.78], [6.676, 4.36, 10.014], [3.548, 4.322, 8.616], [1.963, 10.18, 14.728], [1.014, 5.761, 5.746], [1.928, 8.254, 9.661], [5.129, 9.245, 10.625], [2.032, 4.522, 6.045], [1.034, 0.271, 10.722], [6.654, 9.145, 10.093], [0.21, 8.219, 6.251], [8.754, 1.908, 9.586], [8.786, 9.761, 7.094], [3.701, 5.392, 9.792], [6.623, 9.384, 8.518], [3.448, 2.837, 9.263], [7.683, 5.137, 8.925], [4.488, 8.539, 11.929], [4.848, 4.446, 7.646], [6.923, 8.059, 6.169], [3.56, 4.6, 5.393], [0.685, 7.147, 9.544], [5.785, 3.856, 12.733], [0.083, 6.417, 8.158], [1.713, 9.88, 9.551], [8.781, 2.547, 8.118], [1.31, 6.018, 10.549], [2.944, 4.978, 12.35], [3.489, 10.294, 14.15], [5.851, 1.388, 16.141], [0.452, 0.403, 5.991], [3.882, 1.384, 14.077], [10.4, 6.648, 6.547], [6.131, 1.59, 6.671], [8.906, 6.886, 12.399], [9.887, 7.783, 14.688], [1.228, 3.154, 5.596], [2.952, 5.438, 13.911], [7.602, 1.926, 7.231], [0.953, 1.858, 6.557], [9.94, 7.934, 10.239], [5.069, 4.354, 6.04], [8.766, 5.733, 9.975], [3.523, 7.306, 11.577], [0.494, 3.443, 14.973], [2.431, 1.623, 7.166], [10.278, 2.245, 7.611], [0.293, 0.475, 12.151], [8.118, 1.22, 10.89], [3.51, 1.493, 8.359], [5.62, 2.829, 5.72], [5.017, 1.381, 7.825], [8.935, 6.71, 13.985], [6.86, 3.672, 11.539], [8.871, 6.285, 6.061], [2.862, 5.933, 11.05], [9.297, 1.221, 12.041], [7.275, 6.494, 6.402], [8.377, 3.936, 12.067], [8.69, 7.083, 10.828], [2.263, 4.556, 7.657], [8.531, 4.134, 7.986], [7.696, 10.192, 10.721], [10.399, 9.663, 6.923], [6.222, 5.468, 5.647], [3.064, 0.186, 9.168], [7.243, 7.71, 10.517], [7.186, 9.444, 6.983], [4.1, 6.348, 14.602], [4.051, 10.238, 22.377], [0.958, 1.661, 13.065], [9.369, 7.63, 18.142], [9.288, 2.592, 20.375], [7.548, 7.798, 22.331], [7.553, 10.241, 22.379], [5.799, 3.839, 21.959], [4.213, 5.495, 16.602], [7.55, 1.181, 20.854], [7.51, 7.053, 18.666], [9.401, 6.137, 16.747], [4.049, 2.545, 22.326], [0.541, 5.206, 16.054], [4.054, 6.426, 20.853], [9.301, 0.062, 20.565], [9.402, 5.18, 14.421], [4.048, 4.989, 22.385], [0.627, 3.812, 17.622], [2.294, 2.585, 20.374], [0.554, 4.985, 22.389], [9.296, 7.839, 20.374], [5.803, 0.062, 20.562], [1.518, 6.183, 14.215], [9.406, 1.407, 16.504], [7.443, 6.646, 14.636], [2.299, 2.692, 18.266], [9.041, 9.491, 17.508], [8.14, 3.979, 17.516], [5.803, 9.09, 21.951], [5.796, 2.589, 20.371], [2.27, 7.613, 18.223], [7.549, 4.99, 22.389], [9.301, 2.612, 18.236], [5.678, 8.2, 12.925], [0.544, 2.543, 22.33], [9.298, 3.84, 21.964], [5.663, 7.978, 18.342], [5.802, 5.31, 20.569], [3.842, 1.308, 18.702], [7.55, 6.429, 20.859], [4.127, 6.535, 18.62], [6.112, 9.834, 17.77], [2.304, 9.087, 21.952], [0.554, 6.423, 20.856], [7.611, 0.358, 16.752], [2.277, 1.457, 16.564], [2.31, 7.834, 20.367], [7.543, 2.547, 22.332], [4.058, 7.796, 22.325], [9.302, 5.313, 20.577], [2.027, 2.221, 14.684], [4.05, 1.176, 20.852], [7.701, 4.818, 15.843], [4.434, 9.546, 15.234], [7.812, 1.322, 18.629], [0.547, 1.305, 18.703], [0.559, 7.794, 22.323], [5.675, 7.028, 16.584], [2.302, 5.307, 20.566], [9.301, 9.092, 21.957], [3.458, 9.564, 12.703], [0.54, 6.676, 18.824], [0.552, 10.234, 22.382], [6.006, 8.129, 14.851], [4.426, 0.298, 17.133], [3.597, 3.94, 17.636], [2.299, 0.059, 20.563], [0.55, 1.175, 20.856], [2.3, 3.839, 21.959], [3.758, 9.008, 17.932], [5.803, 7.838, 20.367], [5.656, 2.859, 14.488], [0.334, 0.075, 17.11], [7.75, 3.119, 14.71], [0.96, 8.719, 17.255], [6.806, 2.026, 11.317], [2.238, 6.194, 16.733], [9.378, 3.2, 13.532], [5.744, 4.392, 15.796], [7.277, 9.503, 15.262], [1.076, 8.388, 14.054]]}, "run_times": ["melt and quench of 2 cells with the learned potential PET-MAD, 64 runs (154 atoms): 1,883 to 4,346 s each on 4 vCPUs (AMD EPYC, Intel Xeon).", "r²SCAN relaxation, 128 runs (154 atoms): 101 to 874 s each on 16 vCPUs (AMD EPYC, Intel Xeon).", "HSE06 single point, 4 runs (154 atoms): 328 to 434 s each on 16 vCPUs (AMD EPYC)."]}